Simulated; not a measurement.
{"formula": "Eu3B2S6", "space_group": "C2/c", "property": "electric field gradients and quadrupole couplings", "method": {"name": "r²SCAN", "program": "dft", "known_error": "In our tests on 74 crystals, none a known magnet or with a U, 83 quadrupole couplings lay typically 10% from the measured ones, but small ones can be far off, and in four salts with nearly degenerate d orbitals Fe's Mössbauer splittings were mostly 1.6 to 3 times too large."}, "notes": ["The gradients are for atoms at rest. Vzz is the tensor's principal value of largest size. A coupling is the size of eQVzz/h, for the isotope's tabulated quadrupole moment Q (Stone, IAEA, INDC(NDS)-0833, 2021). A site's number counts its element's sites in the structure's order.", "Spin–orbit coupling is left out, which can move the gradients at and beside Eu. In our tests it moved some heavy elements' by next to nothing, and Bi's in Bi₂Se₃ by over half.", "We haven't compared a gradient at Eu with measurement, so the known error doesn't cover it.", "The gradients are those of the magnetic state, whose order, uneven filling of the orbitals or slight distortion can give a site a gradient or an asymmetry that the structure's symmetry forbids. Where it makes a site's atoms differ, the largest is given. An NQR line leaves out the hyperfine field of that order, which would split it.", "The remaining notes are on the crystal's structure and ground state.", "r²SCAN can make the volume of a compound of divalent Eu 5% too small.", "r²SCAN puts europium's filled 4f states too high, so the real gap may be much wider than r²SCAN's.", "r²SCAN can choose the wrong magnetic order, or give one to a crystal that really has none."], "caution": "Some of these results are doubtful; see the notes after them.", "values": {"sites": {"Eu1": {"Vzz_1e21_V_per_m2": 1.2, "asymmetry": 0.44, "isotope": "151Eu", "quadrupole_coupling_size_MHz": 26.2, "highest_NQR_line_MHz": 7.58}, "Eu2": {"Vzz_1e21_V_per_m2": -4.87, "asymmetry": 0.7, "isotope": "151Eu", "quadrupole_coupling_size_MHz": 106, "highest_NQR_line_MHz": 29.6}, "B": {"Vzz_1e21_V_per_m2": 2.35, "asymmetry": 0.04, "Vzz_axis": "at 90° to its shortest bond (to S)", "isotope": "11B", "quadrupole_coupling_size_MHz": 2.31, "highest_NQR_line_MHz": 1.15}, "S1": {"Vzz_1e21_V_per_m2": 7.49, "asymmetry": 0.87, "isotope": "33S", "quadrupole_coupling_size_MHz": 12.6, "highest_NQR_line_MHz": 7.03}, "S2": {"Vzz_1e21_V_per_m2": 7.93, "asymmetry": 0.94, "isotope": "33S", "quadrupole_coupling_size_MHz": 13.3, "highest_NQR_line_MHz": 7.56}, "S3": {"Vzz_1e21_V_per_m2": -8.61, "asymmetry": 0.87, "isotope": "33S", "quadrupole_coupling_size_MHz": 14.4, "highest_NQR_line_MHz": 8.07}}}, "structure": {"cell": {"a": 10.01, "b": 6.553, "c": 15.227, "beta": 102.5}, "sites": [["Eu", "4e", 0, 0.018, 0.25], ["Eu", "8f", 0.1628, 0.488, 0.5868], ["B", "8f", 0.138, 0.3947, 0.8653], ["S", "8f", 0.0724, 0.1975, 0.9309], ["S", "8f", 0.11, 0.34, 0.3932], ["S", "8f", 0.2227, 0.3037, 0.7787]], "relaxed_in": "r²SCAN", "starting_structure": "a guess, made by putting other elements into another crystal's structure, and relaxing or resizing it with learned potentials"}, "ground_state": {"method": "r²SCAN", "program": "dft", "energy_above_hull_meV_per_atom": 0, "magnetic_order": "ferromagnetic"}, "notes_on_the_results": {"notes": ["By Löwdin's projections, B's p orbital along the axis of Vzz holds 0.63 electrons, and the two across it 0.83 each on average. These counts move charge from anions to cations, so they compare only between sites with like neighbours, and to about 0.03 electron. In our tests such counts followed large changes of a gradient, but not always those of about 10%.", "Where the asymmetry is near 1, Vzz's sign and axis say little."]}, "run_times": {"this_property": ["r²SCAN single point with electric field gradients (22 atoms, 100 k-points, spin-polarised): 2.3 min on 16 vCPUs (Intel Xeon).", "r²SCAN single point (22 atoms, 100 k-points, spin-polarised): 77 s on 16 vCPUs (Intel Xeon).", "Together these used 57 vCPU-minutes."]}}